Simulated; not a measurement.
{"formula": "V2MoMn", "space_group": "Fm-3m", "property": "plasma frequency and Fermi velocity", "method": {"name": "r²SCAN", "program": "The DFT code and BoltzTraP2 26.3.1", "known_error": "In our tests on 28 metals, its plasma frequencies missed the measured ones by 13% in the median and were mostly too high, most of all in the magnets Fe and FeSn, at 1.7 and 2.6 times the measured."}, "notes": ["BoltzTraP2 interpolated the bands from 145 irreducible k-points. The sums over the Fermi surface are at 300 K, without spin–orbit coupling. The plasma frequency is Drude's, unscreened. All electrons are taken to have one mean free path λ, which isn't calculated. Correlations that make electrons heavier are left out.", "These are the figures of the magnetic order that is given, and can change much with that order.", "The remaining notes are on the crystal's structure and ground state.", "r²SCAN can give a metal moments that are too large, or that the real one lacks, and can choose the wrong order."], "structure": {"cell": {"a": 6.025}, "sites": [["V", "8c", 0.25, 0.25, 0.25], ["Mo", "4a", 0, 0, 0], ["Mn", "4b", 0.5, 0.5, 0.5]], "relaxed_in": "r²SCAN", "starting_structure": "a calculated one from the Alexandria database"}, "values": {"plasma_frequency_eV": 5.47, "rms_fermi_velocity_1e5_m_per_s": 5.78, "resistivity_times_mean_free_path_1e-16_ohm_m2": 9.99, "spin_polarisation_of_current_percent": -27}, "ground_state": {"method": "r²SCAN", "program": "dft", "energy_above_hull_meV_per_atom": 27, "magnetic_order": "ferrimagnetic"}, "notes_on_the_results": {"notes": ["The mean plasma frequency is 3.31 eV for the majority spin and 4.36 eV for the minority spin, which add in squares. In these sums the two spins have 0.19 and 0.28 states per eV and atom, with root-mean-square velocities of 5.50 and 5.95 × 10⁵ m/s. With one relaxation time, the current's spin polarisation is 27%, in favour of the minority spin."]}, "run_times": {"this_property": ["r²SCAN single point with band energies, 3 runs (4 atoms, 16×16×16 k-mesh, spin-polarised): from 12 s (bands at 145 k-points) to 19 s (bands at 320 k-points) on 4 vCPUs (AMD EPYC), summing to 44 s.", "BoltzTraP2, band interpolation and Boltzmann transport, 2 runs (4 atoms, 9 bands): 15 s (56 irreducible k-points) and 23 s (145 irreducible k-points) on 4 vCPUs (AMD EPYC).", "Together these used 5.5 vCPU-minutes."]}}